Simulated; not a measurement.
{"material": "amorphous SiO₂/largely crystalline HfO₂ with an oxide layer of Zr", "family": "dipole layers between amorphous silica and largely crystalline hafnia", "design": {"dopant": "Zr", "codopant": null, "share": 50}, "added_cations_1e14_per_cm2": {"Zr": 7.26}, "method": "Learned potentials made this structure. NEP89 quenched the two films, and PET-MAD relaxed them, and then, with every mass set to 25 u, melted the middle of the stack at 5000 K, held it at 3200 K for 4.5 ps, cooled it to 1400 K in 9 ps and then to 100 K, and relaxed it. r²SCAN at 500 eV (PAW, Γ point, dipole correction) then relaxed it for up to 12 steps, towards 0.12 eV/Å. Atoms tagged 0 stayed where the potentials put them, and those tagged 2 moved as one body. The undoped stacks' and crystalline oxides' values were calculated beforehand in the DFT code, with the same PAW files. A threshold shift is the vacuum step of a blank, which is the same stack with a layer of HfO₂, less this stack's.", "check_against_measurements": "This method missed its check: for six elements, differences between mean shifts were 0.32 V off, where 0.25 was allowed and predicting no change gives 0.44. That supports a large change's direction, and not its size. The other quantities are unchecked. No measured shift was compared for Zr.", "limits": "There is no silicon channel, gate metal or fixed charge, and the layer was put at the interface by hand. The potentials have no explicit long-range electrostatics. PET-MAD's energies favour large dipoles more than r²SCAN's do, so it probably exaggerates differences between layers. The slab's free faces can set its gap. The melt's height is fixed by an assumed volume for each oxide, which the added thickness mostly repeats.", "note": "This is one small glass. Its step scatters from glass to glass by 0.6 to 1.2 V, depending on the layer, so only the mean of many is a prediction. A state's shares are as the DFT code divides it among the atoms, and another division would give other shares.", "zero_of_the_shifts": "The blank only adds HfO₂ to HfO₂, which should shift nothing, yet its vacuum step lies 0.26 ± 0.05 V from that of the stack with no layer, for an unknown cause. So the zero of these shifts is unsure by about that much, and those from the blank were mostly more negative than the measured ones. This layer's mean shift is negative from the blank and positive from the stack with no layer, so the calculation doesn't show which way it moves a threshold.", "threshold_shift_of_all_cells_V": {"mean": -0.075, "standard_error": 0.065, "cells": 125, "mean_from_the_stack_with_no_layer": 0.199}, "r2SCAN": {"vacuum_step_hafnia_less_silica_eV": -1.631, "slab_gap_eV": 4.037, "highest_filled_state_shares": {"O": 0.95, "Si": 0.03, "Hf": 0.0, "Zr": 0.01}, "lowest_empty_state_shares": {"O": 0.38, "Si": 0.05, "Hf": 0.04, "Zr": 0.53}, "threshold_shift_V": -0.292, "largest_force_left_eV_per_angstrom": 0.07, "dopants": {"Zr": {"effective_coordination_number": 5.0, "oxygen_bond_angstrom": 2.067, "share_of_its_oxygens_on_Si": 0.45, "share_of_its_oxygens_on_Hf": 0.48}}, "Si_O_Si_bridges": 40, "oxygens_on_one_Si": 15, "O_O_bonds": 0}, "structure_from_the_learned_potentials": {"cell_angstrom": [10.5, 10.5, 29.0], "elements": "O O O O O Si O Si O O O O Si O Si O Si O Si O O O O Si O Si Si Si O Si O O O Si O Si Si O Si Si O O Si O O Si O Si O O O O O O O Si Si O O O O Si O O O O O O Si O O Si O O O O Hf O Hf Hf Hf Hf O O O O O O O Hf O O O O O O Hf O Hf Hf O O O O O O Hf O O O O Hf O Hf O O O Hf O Hf O O O O Hf O O O O O Hf Hf Hf O O Hf Hf O O Hf O Hf Hf Hf Zr O Zr O O O O Zr O O O O Zr Zr O O O Zr O Zr O O Zr O", "tags": "111010001010100110011111111010010001111111010010001100111010000001000010112111222221212221211121221211112122112121212222221122122212111112112112111111111111111111111111", "positions_angstrom": [[4.998, 0.914, 10.69], [2.518, 7.782, 10.018], [7.336, 6.835, 13.886], [7.817, 4.798, 8.04], [9.289, 3.346, 12.149], [1.522, 1.25, 6.289], [5.402, 3.393, 7.783], [4.64, 0.647, 6.42], [5.616, 1.565, 13.235], [2.52, 8.545, 5.469], [4.223, 4.627, 9.9], [1.077, 5.396, 6.77], [4.821, 10.424, 9.413], [9.558, 6.74, 8.001], [8.636, 4.002, 6.884], [9.271, 1.107, 9.161], [2.657, 8.159, 11.632], [3.071, 0.876, 6.175], [10.462, 2.067, 8.642], [4.123, 3.048, 14.919], [2.084, 6.904, 12.477], [7.515, 6.906, 9.594], [5.935, 5.668, 16.155], [10.246, 3.962, 10.994], [9.993, 0.325, 11.545], [0.276, 9.848, 12.576], [4.918, 1.596, 14.747], [1.106, 8.886, 6.186], [9.866, 8.566, 12.929], [4.436, 5.568, 5.788], [0.708, 10.421, 5.726], [0.434, 2.91, 9.947], [4.964, 9.688, 5.787], [10.241, 6.297, 6.582], [1.336, 2.779, 5.684], [7.524, 5.219, 16.234], [4.975, 4.474, 11.306], [7.507, 1.094, 11.23], [6.055, 1.623, 11.675], [8.779, 0.349, 10.5], [4.852, 5.393, 12.556], [9.4, 5.064, 10.138], [2.011, 4.146, 6.316], [8.405, 9.381, 9.945], [1.316, 8.785, 7.813], [4.153, 4.334, 8.268], [2.447, 4.706, 13.826], [5.995, 3.208, 6.259], [0.04, 7.7, 5.804], [4.352, 5.691, 7.409], [1.682, 9.424, 11.906], [0.576, 0.221, 13.915], [7.597, 3.036, 6.153], [9.241, 5.176, 5.914], [3.22, 10.126, 9.41], [1.333, 5.586, 12.985], [7.136, 8.405, 10.161], [9.753, 3.099, 7.625], [6.857, 8.368, 11.731], [5.626, 4.54, 5.394], [3.855, 8.33, 7.708], [4.02, 8.399, 6.078], [4.667, 7.1, 5.342], [5.421, 1.825, 5.655], [1.115, 1.322, 7.834], [5.839, 9.153, 9.473], [2.792, 3.655, 7.669], [5.012, 0.698, 8.004], [2.661, 8.774, 8.73], [3.067, 4.83, 5.274], [5.97, 3.253, 11.325], [8.626, 5.834, 8.97], [0.525, 7.748, 18.013], [9.227, 5.443, 19.992], [2.266, 1.909, 23.725], [0.565, 0.001, 18.106], [4.023, 9.248, 19.539], [5.696, 8.122, 19.812], [7.515, 8.306, 23.298], [2.264, 5.72, 22.203], [0.515, 8.308, 23.3], [0.515, 3.056, 23.3], [7.516, 6.833, 21.91], [4.116, 7.843, 17.73], [0.514, 9.558, 21.716], [4.031, 10.445, 17.848], [0.516, 1.585, 21.91], [5.766, 7.162, 23.724], [0.516, 4.308, 21.717], [7.695, 10.498, 15.68], [9.263, 9.6, 23.671], [2.018, 9.008, 15.975], [2.169, 5.438, 20.041], [0.52, 2.574, 18.169], [9.264, 1.909, 23.724], [7.541, 2.436, 18.167], [4.016, 8.306, 23.301], [7.514, 1.584, 21.91], [5.761, 1.421, 18.249], [5.764, 5.72, 22.202], [0.524, 5.281, 18.052], [4.047, 5.386, 18.359], [5.756, 2.858, 19.817], [0.316, 3.143, 14.778], [2.265, 7.16, 23.726], [5.929, 5.416, 20.055], [5.764, 0.471, 22.2], [9.265, 7.16, 23.725], [5.74, 0.18, 19.943], [9.365, 1.115, 16.4], [4.013, 4.306, 21.719], [0.564, 9.146, 19.587], [7.514, 9.557, 21.714], [2.238, 6.476, 18.262], [4.013, 9.556, 21.717], [3.988, 2.528, 18.05], [2.262, 9.601, 23.674], [2.264, 0.471, 22.201], [0.515, 6.834, 21.911], [9.265, 0.472, 22.199], [5.765, 1.91, 23.725], [5.764, 4.352, 23.676], [9.185, 0.148, 19.996], [9.278, 2.902, 19.94], [7.515, 3.056, 23.3], [4.015, 1.584, 21.911], [7.498, 7.671, 18.131], [4.014, 6.833, 21.914], [7.513, 4.307, 21.717], [2.262, 4.351, 23.677], [7.53, 3.919, 19.648], [9.265, 5.721, 22.201], [7.5, 9.211, 19.548], [2.27, 2.88, 19.89], [8.145, 1.104, 14.115], [2.255, 1.426, 18.393], [4.02, 3.918, 19.664], [9.264, 4.35, 23.674], [2.34, 0.125, 20.018], [9.315, 1.44, 18.416], [5.765, 9.602, 23.673], [0.506, 4.022, 19.635], [9.331, 6.653, 18.304], [4.015, 3.056, 23.301], [2.051, 3.354, 15.535], [1.936, 1.479, 16.32], [4.188, 5.427, 14.882], [6.188, 9.285, 14.914], [2.357, 8.066, 19.667], [5.986, 1.39, 16.01], [0.021, 5.93, 13.858], [0.52, 10.386, 15.844], [4.153, 8.436, 12.148], [9.249, 9.097, 15.572], [8.772, 6.301, 16.22], [7.553, 5.061, 17.92], [9.16, 7.348, 14.337], [5.793, 8.057, 13.339], [4.23, 7.387, 14.776], [7.373, 10.402, 17.859], [2.747, 5.205, 16.271], [9.013, 2.843, 14.071], [3.925, 0.331, 14.836], [3.919, 9.184, 15.973], [1.002, 4.691, 11.681], [9.284, 8.146, 19.789], [5.745, 6.596, 18.377], [7.842, 4.01, 15.235]]}, "structure_after_r2SCAN": {"cell_angstrom": [10.5, 10.5, 29.0], "elements": "O O O O O Si O Si O O O O Si O Si O Si O Si O O O O Si O Si Si Si O Si O O O Si O Si Si O Si Si O O Si O O Si O Si O O O O O O O Si Si O O O O Si O O O O O O Si O O Si O O O O Hf O Hf Hf Hf Hf O O O O O O O Hf O O O O O O Hf O Hf Hf O O O O O O Hf O O O O Hf O Hf O O O Hf O Hf O O O O Hf O O O O O Hf Hf Hf O O Hf Hf O O Hf O Hf Hf Hf Zr O Zr O O O O Zr O O O O Zr Zr O O O Zr O Zr O O Zr O", "tags": "111010001010100110011111111010010001111111010010001100111010000001000010112111222221212221211121221211112122112121212222221122122212111112112112111111111111111111111111", "positions_angstrom": [[5.089, 0.837, 10.646], [2.544, 7.702, 9.939], [7.675, 6.502, 13.439], [7.817, 4.798, 8.04], [9.362, 3.11, 12.101], [1.522, 1.25, 6.289], [5.402, 3.393, 7.783], [4.64, 0.647, 6.42], [5.885, 1.537, 13.066], [2.52, 8.545, 5.469], [4.289, 4.599, 9.892], [1.077, 5.396, 6.77], [4.833, 10.372, 9.379], [9.558, 6.74, 8.001], [8.636, 4.002, 6.884], [9.258, 1.071, 8.987], [2.86, 7.975, 11.537], [3.071, 0.876, 6.175], [10.462, 2.067, 8.642], [4.338, 2.75, 14.768], [2.409, 6.652, 12.332], [7.466, 6.836, 9.588], [6.218, 5.251, 15.715], [10.219, 3.887, 10.975], [10.188, -0.002, 11.143], [0.421, 9.654, 12.313], [5.14, 1.329, 14.512], [1.106, 8.886, 6.186], [10.103, 8.312, 12.651], [4.436, 5.568, 5.788], [0.708, 10.421, 5.726], [0.438, 2.848, 9.947], [4.964, 9.688, 5.787], [10.241, 6.297, 6.582], [1.336, 2.779, 5.684], [7.779, 4.731, 15.837], [5.222, 4.386, 11.165], [7.663, 0.935, 11.048], [6.25, 1.523, 11.506], [8.867, 0.174, 10.249], [5.219, 5.294, 12.434], [9.345, 5.004, 10.152], [2.011, 4.146, 6.316], [8.412, 9.278, 9.597], [1.316, 8.785, 7.813], [4.153, 4.334, 8.268], [2.74, 4.332, 13.491], [5.995, 3.208, 6.259], [0.04, 7.7, 5.804], [4.352, 5.691, 7.409], [1.944, 9.257, 11.946], [0.492, 0.186, 13.586], [7.597, 3.036, 6.153], [9.241, 5.176, 5.914], [3.225, 10.109, 9.43], [1.617, 5.366, 12.848], [7.151, 8.381, 10.043], [9.753, 3.099, 7.625], [7.057, 8.479, 11.635], [5.626, 4.54, 5.394], [3.855, 8.33, 7.708], [4.02, 8.399, 6.078], [4.667, 7.1, 5.342], [5.421, 1.825, 5.655], [1.115, 1.322, 7.834], [5.815, 9.077, 9.403], [2.792, 3.655, 7.669], [5.012, 0.698, 8.004], [2.661, 8.774, 8.73], [3.067, 4.83, 5.274], [6.171, 3.143, 11.088], [8.626, 5.834, 8.97], [0.767, 7.296, 17.566], [9.465, 4.954, 19.56], [2.512, 1.387, 23.287], [0.762, -0.438, 17.64], [4.256, 8.755, 19.108], [5.937, 7.638, 19.393], [7.761, 7.785, 22.86], [2.51, 5.198, 21.765], [0.761, 7.786, 22.863], [0.761, 2.534, 22.862], [7.762, 6.312, 21.472], [4.35, 7.422, 17.317], [0.76, 9.036, 21.278], [4.249, 10.01, 17.448], [0.762, 1.063, 21.472], [6.012, 6.64, 23.286], [0.762, 3.786, 21.28], [7.868, 10.026, 15.342], [9.509, 9.079, 23.233], [2.231, 8.673, 15.43], [2.432, 4.938, 19.59], [0.761, 2.13, 17.724], [9.51, 1.387, 23.286], [7.766, 1.999, 17.774], [4.262, 7.785, 22.863], [7.76, 1.062, 21.472], [5.998, 0.978, 17.89], [6.01, 5.198, 21.764], [0.748, 4.814, 17.624], [4.318, 4.934, 17.916], [5.982, 2.391, 19.426], [0.529, 2.91, 14.469], [2.511, 6.638, 23.288], [6.173, 4.939, 19.624], [6.01, -0.051, 21.762], [9.511, 6.638, 23.288], [5.978, -0.317, 19.533], [9.535, 0.825, 15.923], [4.259, 3.784, 21.281], [0.799, 8.68, 19.138], [7.76, 9.036, 21.276], [2.466, 6.014, 17.812], [4.259, 9.035, 21.279], [4.22, 2.08, 17.649], [2.508, 9.08, 23.236], [2.51, -0.05, 21.763], [0.761, 6.313, 21.473], [9.511, -0.05, 21.761], [6.011, 1.389, 23.287], [6.01, 3.83, 23.238], [9.457, -0.343, 19.566], [9.524, 2.413, 19.509], [7.761, 2.534, 22.863], [4.261, 1.062, 21.473], [7.746, 7.232, 17.707], [4.26, 6.311, 21.476], [7.759, 3.785, 21.279], [2.508, 3.829, 23.239], [7.766, 3.454, 19.226], [9.511, 5.199, 21.763], [7.755, 8.726, 19.134], [2.503, 2.396, 19.466], [8.23, 0.494, 13.717], [2.5, 0.969, 17.977], [4.25, 3.466, 19.226], [9.51, 3.828, 23.236], [2.552, -0.364, 19.574], [9.531, 0.995, 17.992], [6.011, 9.08, 23.236], [0.743, 3.545, 19.2], [9.579, 6.184, 17.875], [4.261, 2.534, 22.864], [2.209, 3.028, 15.258], [2.154, 1.079, 15.906], [4.405, 5.071, 14.617], [6.334, 8.797, 14.72], [2.586, 7.594, 19.244], [6.222, 0.993, 15.724], [0.482, 5.785, 13.893], [0.757, 10.01, 15.462], [4.401, 8.192, 11.911], [9.488, 8.719, 15.307], [8.989, 5.838, 15.814], [7.776, 4.616, 17.516], [9.448, 7.04, 14.047], [6.031, 7.617, 13.058], [4.433, 7.015, 14.489], [7.667, 9.987, 17.504], [2.874, 4.926, 15.941], [9.269, 2.172, 13.895], [4.2, 0.025, 14.467], [4.164, 8.836, 15.563], [0.994, 4.645, 11.566], [9.54, 7.654, 19.365], [5.99, 6.151, 17.956], [8.087, 3.445, 14.947]]}, "run_times": ["melt and quench of 2 cells with the learned potential PET-MAD, 64 runs (168 atoms): 2,068 to 5,684 s each on 4 vCPUs (AMD EPYC, Intel Xeon).", "r²SCAN relaxation, 127 runs (168 atoms): 86 to 1,013 s each on 16 vCPUs (AMD EPYC, Intel Xeon).", "HSE06 single point, 4 runs (168 atoms): 453 to 601 s each on 16 vCPUs (AMD EPYC)."]}